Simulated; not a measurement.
{"material": "W(110) on PbWO₄(101) (scheelite structure)", "family": "metal films on oxides and halides", "design": {"metal": "W(110)", "substrate": "PbWO4(101)"}, "interface": "W(110) on PbWO₄(101) (scheelite structure)", "metal_structure": "bcc", "model": "A clean film on a clean face, at 0 K. It is strained to a common cell with at least six of its atoms to a layer, and never to a smaller one or a multiple of that, even where the two lattices match, so it usually meets the face at many different sites. The work of adhesion is the work to part them, or twice the metal's surface energy if that is less. The contact angle follows from it by the Young–Dupré equation.", "method": "r²SCAN+rVV10 with PAW at 450 eV, in the DFT code. The learned potential PET-MAD searched for the face's reconstruction and the film's placing, and DFT relaxed the lowest that it found, with the ceramic's lower half held and the film's outer layers rigid. There is no dipole correction. Each material's crystal and surface energy, and an insulator's band edges, were calculated once beforehand, and aren't among this design's timed runs.", "check_against_measurements": {"summary": "The work of adhesion was compared with published wetting, mostly read at second hand (Harding 1970, Ogino 1973, Li 1992, Gladkikh 2015, and others). Nearly all is of liquid drops, whose works were divided by 0.78, the median ratio of the liquids' measured tensions to the calculated surface energies. On 46 pairs, changes were 0.73 J/m² off, against 0.84 for predicting none, but changes of substrate alone were no better than predicting none, and Fe, Co and Ni on silica came out about 1 J/m² too low. So the least change is supported only for a change of metal. A single contact angle, fitted to all pairs, does better, at 0.60. Pairs that reacted in the laboratory were left out, though some are allowed here, such as Ti on MgO. The angle was not scored, and the height and the barrier are unchecked. Three pairs that were found later, on Y₂O₃ and BaTiO₃, were missed by 0.4 to 0.6 J/m², and leave those figures nearly as they are. Only 16 of the listed crystals were compared, so the rest are unchecked, as are films of Sb, Bi and compounds.", "properties": {"work of adhesion": {"bar": "missed, with an error in a change of 0.73 J/m² where at most 0.45 was allowed, and 73% of signs right where 80% were needed", "least_change_taken_as_resolved": "0.8 J/m²"}}, "failed": {"a work of adhesion's change between two substrates": "an error in a change of 0.68 J/m², against a bar of 0.45 and 0.60 for predicting no change"}}, "warnings": ["There is no Hubbard U, and no spin unless the metal is a magnet, so electrons that pass to the oxide's cations are poorly described.", "There is no spin–orbit coupling, which weakens the bonds of metallic bismuth, and lowers the conduction edge of a compound of lead or bismuth."], "work_of_adhesion_J_per_m2": 0.95, "work_to_part_J_per_m2": 0.95, "work_to_part_before_sides_relax_J_per_m2": 1.84, "work_to_part_by_PET_MAD_J_per_m2": 0.53, "given_back_as_sides_relax_J_per_m2": {"film": 0.21, "ceramic": 0.68}, "contact_angle_degrees": 139, "metal_surface_energy_J_per_m2": 3.91, "ceramic_surface_energy_mean_of_both_faces_J_per_m2": 0.5, "first_layer_above_highest_ceramic_atom_angstrom": 2.12, "first_layer_to_nearest_ceramic_atom": {"W–Pb": {"least_angstrom": 2.97, "mean_angstrom": 3.51, "film_atoms": 10, "film_atoms_near_the_least": 5, "near_means_within_angstrom": 0.35}, "W–O": {"least_angstrom": 2.0, "mean_angstrom": 3.08, "film_atoms": 10, "film_atoms_near_the_least": 3, "near_means_within_angstrom": 0.35}, "W–W": {"least_angstrom": 3.6, "mean_angstrom": 4.36, "film_atoms": 10, "film_atoms_near_the_least": 3, "near_means_within_angstrom": 0.35}}, "in_the_top_angstrom_of_a_cell_of_the_bare_face": "3 O and 1 Pb", "area_angstrom2": 71.5, "film_principal_strains": [0.0435, -0.0299], "angle_as_laid_between_film_shortest_in_plane_bond_and_face_shortest_repeat_degrees": 0.0, "k_mesh": [5, 2, 1], "electron_barrier_with_HSE06_edges_eV": 1.73, "ceramic_HSE06_gap_on_its_mesh_eV": 4.36, "barrier_range_over_the_middle_atoms_eV": 0.57, "barrier_definition": "The bulk's HSE06 conduction edge, lined up on the electrostatic potential at the slab's middle atoms, less the slab's r²SCAN+rVV10 Fermi level. The range is the span of those atoms' line-ups. That span is between single sites of a thin, relaxed slab, and isn't the mean's error. In 173 test designs the innermost atoms alone moved the mean by at most about 0.25 eV.", "bulk_HSE06_and_r2SCAN_edges_seconds_on_16_CPUs": 376, "crystals": ["PbWO₄ is indexed in I41/a, with a = 5.452 Å, c = 11.933 Å, as DFT relaxed it. It started from the Crystallography Open Database's entry 9009813, which PET-MAD relaxed first."], "structure_relaxed_by_PET_MAD": {"cell_angstrom": [[2.092, 5.035, 0.0], [-12.115, 5.035, 0.0], [0.0, 0.0, 28.937]], "elements": ["Pb", "Pb", "O", "O", "O", "O", "O", "O", "W", "W", "O", "O", "O", "O", "W", "W", "O", "O", "O", "O", "O", "O", "Pb", "Pb", "Pb", "Pb", "O", "O", "O", "O", "O", "O", "W", "W", "O", "O", "O", "O", "W", "W", "O", "O", "O", "O", "O", "O", "Pb", "Pb", "W", "W", "W", "W", "W", "W", "W", "W", "W", "W", "W", "W", "W", "W", "W", "W", "W", "W", "W", "W", "W", "W", "W", "W", "W", "W", "W", "W", "W", "W", "W", "W", "W", "W", "W", "W", "W", "W", "W", "W"], "positions_angstrom": [[-4.394, 4.64, 5.634], [-9.405, 9.675, 5.634], [0.214, 3.898, 5.5], [-6.89, 3.898, 5.5], [-2.516, 3.131, 6.036], [-7.527, 8.166, 6.036], [-2.346, 5.927, 6.412], [-9.449, 5.927, 6.412], [-0.858, 3.158, 6.676], [-5.869, 8.193, 6.676], [-0.282, 1.444, 6.914], [-5.293, 6.478, 6.914], [-4.953, 3.486, 7.589], [-9.964, 8.52, 7.589], [-2.28, 6.827, 7.921], [-9.384, 6.827, 7.921], [-0.746, 4.036, 8.24], [-7.85, 4.036, 8.24], [-2.745, 1.899, 8.644], [-7.756, 6.934, 8.644], [-3.301, 5.908, 9.067], [-10.404, 5.908, 9.067], [1.266, 5.378, 9.182], [-5.837, 5.378, 9.182], [-2.221, 3.914, 10.36], [-9.27, 3.83, 10.382], [-4.745, 3.39, 10.643], [-9.801, 8.575, 10.832], [-0.178, 2.308, 10.733], [-5.336, 7.259, 10.801], [-0.326, 5.327, 11.373], [-7.42, 4.926, 11.854], [-5.82, 2.338, 11.607], [-10.902, 7.588, 11.817], [-3.067, 5.749, 11.847], [-9.726, 6.223, 12.257], [-2.614, 2.661, 12.823], [-7.402, 7.635, 12.756], [-2.023, 0.999, 12.955], [-7.854, 6.0, 13.191], [0.813, 3.658, 13.155], [-5.91, 2.977, 13.261], [-0.251, 1.183, 13.141], [-6.559, 5.628, 14.505], [-0.75, 5.478, 14.515], [-9.07, 5.681, 14.636], [-4.173, 4.441, 14.019], [-11.136, 4.353, 14.218], [-14.588, 13.133, 16.855], [-11.792, 13.14, 16.834], [-15.691, 10.633, 16.829], [-12.836, 10.627, 16.469], [-9.998, 10.678, 16.846], [-7.152, 10.673, 16.594], [-8.944, 13.183, 16.858], [-8.142, 8.111, 16.878], [-17.43, 13.171, 16.842], [-16.351, 15.7, 16.501], [-15.511, 14.425, 18.975], [-12.642, 14.436, 18.966], [-16.585, 11.888, 18.968], [-13.713, 11.894, 18.981], [-10.912, 11.89, 18.979], [-8.033, 11.913, 18.978], [-11.928, 9.387, 18.964], [-9.049, 9.409, 18.969], [-6.2, 9.411, 18.942], [-7.296, 6.853, 18.95], [-14.615, 13.162, 21.201], [-11.773, 13.162, 21.201], [-15.661, 10.645, 21.201], [-12.82, 10.645, 21.201], [-9.978, 10.645, 21.201], [-7.137, 10.645, 21.201], [-8.932, 13.162, 21.201], [-8.183, 8.127, 21.201], [-17.456, 13.162, 21.201], [-16.41, 15.68, 21.201], [-15.512, 14.421, 23.437], [-12.671, 14.421, 23.437], [-16.558, 11.904, 23.437], [-13.717, 11.904, 23.437], [-10.876, 11.904, 23.437], [-8.034, 11.904, 23.437], [-11.922, 9.386, 23.437], [-9.08, 9.386, 23.437], [-6.239, 9.386, 23.437], [-7.285, 6.869, 23.437]]}, "structure_relaxed_by_DFT": {"cell_angstrom": [[2.092, 5.035, 0.0], [-12.115, 5.035, 0.0], [0.0, 0.0, 28.937]], "elements": ["Pb", "Pb", "O", "O", "O", "O", "O", "O", "W", "W", "O", "O", "O", "O", "W", "W", "O", "O", "O", "O", "O", "O", "Pb", "Pb", "Pb", "Pb", "O", "O", "O", "O", "O", "O", "W", "W", "O", "O", "O", "O", "W", "W", "O", "O", "O", "O", "O", "O", "Pb", "Pb", "W", "W", "W", "W", "W", "W", "W", "W", "W", "W", "W", "W", "W", "W", "W", "W", "W", "W", "W", "W", "W", "W", "W", "W", "W", "W", "W", "W", "W", "W", "W", "W", "W", "W", "W", "W", "W", "W", "W", "W"], "positions_angstrom": [[-4.394, 4.64, 5.634], [-9.405, 9.675, 5.634], [0.214, 3.898, 5.5], [-6.89, 3.898, 5.5], [-2.516, 3.131, 6.036], [-7.527, 8.166, 6.036], [-2.346, 5.927, 6.412], [-9.449, 5.927, 6.412], [-0.858, 3.158, 6.676], [-5.869, 8.193, 6.676], [-0.282, 1.444, 6.914], [-5.293, 6.478, 6.914], [-4.953, 3.486, 7.589], [-9.964, 8.52, 7.589], [-2.28, 6.827, 7.921], [-9.384, 6.827, 7.921], [-0.746, 4.036, 8.24], [-7.85, 4.036, 8.24], [-2.745, 1.899, 8.644], [-7.756, 6.934, 8.644], [-3.301, 5.908, 9.067], [-10.404, 5.908, 9.067], [1.266, 5.378, 9.182], [-5.837, 5.378, 9.182], [-2.222, 3.922, 10.402], [-9.272, 3.823, 10.411], [-4.776, 3.482, 10.634], [-9.814, 8.528, 10.707], [-0.225, 2.263, 10.713], [-5.319, 7.196, 10.818], [-0.276, 5.247, 11.316], [-7.384, 4.885, 11.706], [-5.804, 2.381, 11.603], [-10.868, 7.502, 11.708], [-2.921, 5.846, 11.829], [-9.727, 6.086, 12.045], [-2.544, 2.69, 12.696], [-7.464, 7.638, 12.66], [-2.012, 1.015, 12.866], [-7.832, 5.961, 13.061], [0.946, 3.503, 13.113], [-5.921, 2.989, 13.265], [-0.232, 1.102, 13.108], [-6.533, 5.62, 14.341], [-0.788, 5.439, 14.348], [-9.055, 5.718, 14.458], [-4.225, 4.608, 13.921], [-11.117, 4.339, 14.107], [-14.633, 13.135, 16.651], [-11.805, 13.15, 16.633], [-15.683, 10.636, 16.643], [-12.865, 10.637, 16.336], [-10.021, 10.703, 16.659], [-7.161, 10.678, 16.466], [-8.963, 13.196, 16.641], [-8.173, 8.142, 16.68], [-17.464, 13.171, 16.633], [-16.385, 15.713, 16.406], [-15.531, 14.433, 18.764], [-12.664, 14.44, 18.75], [-16.599, 11.907, 18.754], [-13.738, 11.91, 18.77], [-10.93, 11.904, 18.759], [-8.066, 11.925, 18.77], [-11.952, 9.397, 18.757], [-9.08, 9.419, 18.757], [-6.231, 9.416, 18.738], [-7.31, 6.87, 18.743], [-14.635, 13.175, 20.989], [-11.793, 13.175, 20.989], [-15.681, 10.658, 20.989], [-12.84, 10.658, 20.989], [-9.998, 10.658, 20.989], [-7.157, 10.658, 20.989], [-8.952, 13.175, 20.989], [-8.203, 8.14, 20.989], [-17.476, 13.175, 20.989], [-16.43, 15.692, 20.989], [-15.532, 14.434, 23.224], [-12.691, 14.434, 23.224], [-16.579, 11.916, 23.224], [-13.737, 11.916, 23.224], [-10.896, 11.916, 23.224], [-8.054, 11.916, 23.224], [-11.942, 9.399, 23.224], [-9.1, 9.399, 23.224], [-6.259, 9.399, 23.224], [-7.305, 6.881, 23.224]]}, "notes_on_the_results": {"warnings": ["The ceramic's top, from which the height is taken, is at its highest O, and 0.39 Å above the bare face's. Of the atoms in its outer 1 Å, 4 of 6 O have risen by 0.13 to 0.82 Å, 1 of 2 Pb has risen by 0.17 Å and 1 of 6 O has sunk by 0.41 Å. The rest have kept their heights within 0.1 Å."]}, "run_times": ["search of a film's placings with PET-MAD (88 atoms): 177 s on 16 vCPUs (AMD EPYC).", "r²SCAN+rVV10 relaxation of a slab, 5 runs (40 to 88 atoms): 47 to 328 s each on 16 vCPUs (AMD EPYC, Intel Xeon).", "r²SCAN+rVV10 levels of a slab (88 atoms): 123 s on 16 vCPUs (Intel Xeon)."]}